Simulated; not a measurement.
{"formula": "C12H12N4S2", "space_group": "P2_1/c", "property": "refractive index and optical absorption", "method": {"name": "r²SCAN+rVV10 by independent particles, moved to HSE06's gap, without excitons, local fields, phonons or spin–orbit coupling", "program": "dft", "known_error": "In our tests on three crystals of molecules or rare-gas atoms the refractive index was 6 to 9% too high, partly because their relaxed cells are denser than the measured ones."}, "notes": ["Local fields, which are strong in a molecule or a molecular ion, would lower the index most along its bonds, and can halve the birefringence.", "The onsets rest on HSE06's gap, which is too narrow in such crystals, and leave out excitons, which lower a real edge and so take back much of that error, or reverse it. In our two tests, that gap lay 0.3 and 0.4 eV above the measured edge of absorption.", "The remaining notes are on the crystal's structure and ground state.", "In a crystal of molecules, the gap in r²SCAN+rVV10 was typically 35 to 45% narrower than by G₀W₀ in our tests."], "caution": "The crystal's structure or ground state is in some doubt; see the notes after the results.", "structure": {"cell": {"a": 7.503, "b": 9.551, "c": 9.649, "beta": 117.94}, "sites": [["C", "4e", 0.0554, 0.0147, 0.4644], ["C", "4e", 0.2458, 0.5595, 0.9998], ["C", "4e", 0.2472, 0.5348, 0.7135], ["C", "4e", 0.2591, 0.0087, -0.0126], ["C", "4e", 0.2813, 0.151, 0.0208], ["C", "4e", 0.285, 0.1906, 0.1602], ["H", "4e", 0.0096, 0.0976, 0.3772], ["H", "4e", 0.2549, 0.5321, 0.3807], ["H", "4e", 0.2855, 0.6365, 0.0932], ["H", "4e", 0.2937, 0.2274, 0.9429], ["H", "4e", 0.3025, 0.2003, 0.6963], ["H", "4e", 0.3709, 0.0132, 0.5302], ["N", "4e", 0.2426, 0.5857, 0.5824], ["N", "4e", 0.2672, 0.0991, 0.2574], ["S", "4e", 0.2281, 0.6637, 0.8354]], "relaxed_in": "r²SCAN+rVV10", "starting_structure": "a measured one from the Crystallography Open Database"}, "values": {"refractive_index_at_long_wavelengths": 1.84, "electronic_permittivity": 3.37, "refractive_index_at_589_nm": 1.89, "refractive_index_at_589_nm_by_polarisation": {"nearly perpendicular to the bc plane": 1.62, "along b": 1.95, "at 9° from c": 2.07}, "birefringence_at_long_wavelengths": 0.403, "birefringence_at_589_nm": 0.451, "abbe_number": 21, "onset_of_direct_absorption_at_1_per_μm_eV": 3.92, "onset_above_band_gap_eV": 0.12, "onset_of_direct_absorption_at_10_per_μm_eV": 4.52, "direct_absorption_at_589_nm_per_μm": 0, "efficiency_of_an_ideal_solar_cell_0.5_μm_thick_by_direct_absorption_percent": 0.1}, "ground_state": {"method": "r²SCAN+rVV10", "program": "dft", "energy_above_hull_meV_per_atom": 248, "magnetic_order": "none"}, "notes_on_the_results": {"notes": ["Every transition is moved up by 0.83 eV, which makes the least direct gap 3.89 eV, as in HSE06. The band gap in HSE06 is 3.80 eV, and without phonons nothing is absorbed between the two.", "The transition across r²SCAN+rVV10's least direct gap, at Γ, is weak: its Kane energy 2|p|²/m is 0.06 eV, as a mean over polarisations. The first transition at that point whose mean Kane energy is 1 eV or more lies 0.87 eV higher.", "Some polarisation reaches 1 per μm at 3.89 eV, and at 4.23 eV all of them do, a spread of 0.34 eV. The first polarisation lies at 16° from c and the last at 15° from a, 87° apart.", "Up to 11 eV, the mean ε₂, smoothed by 0.1 eV, has peaks of 5.5 at 5.0 eV, 4.3 at 6.3 eV, 3.2 at 7.0 eV and 2.7 at 9.3 eV.", "The remaining notes are on the crystal's structure and ground state.", "Its volume ends 7% smaller than in the measured structure from which it began. The calculation leaves out thermal and zero-point expansion.", "Another structure of this formula, a measured one (COD 4510572) in space group P2_1/c too, made of separate C₆H₆N₂S molecules, lies 61 meV per atom below the crystal."]}, "run_times": {"this_property": ["HSE06 single point with band energies (60 atoms, 20 k-points, bands at 7 k-points): 26 s on 32 vCPUs (Intel Xeon).", "r²SCAN+rVV10 single point with independent-particle optics (60 atoms, 24 k-points, 239 bands, k·p interpolation between the k-points): 50 s on 16 vCPUs (Intel Xeon).", "r²SCAN+rVV10 single point with independent-particle optics (60 atoms, 24 k-points, 1 k-point for the optics, 85 empty bands): 37 s on 16 vCPUs (Intel Xeon).", "Together these used 37 vCPU-minutes."]}}